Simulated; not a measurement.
{"film": "amorphous In–Ga–Zn oxide (In:Ga:Zn = 2:3:1)", "defect": "an oxygen vacancy", "method": "Plane-wave PAW DFT in VASP 6.6.1, with the potentials In_d, Ga_d_GW, Zn, O and H, at 450 eV, in a periodic amorphous cell of about 72 metal atoms, made self-consistent at the one k-point (¼, ¼, ¼). Each run begins with a rough one in PBEsol, which in a charged cell gives a BRMIX warning, as it starts from neutral atoms. Every run is a single point at a structure that r²SCAN relaxed in our DFT code, in a cell that a learned potential had quenched. A defect's structure is a minimum from a search about one site. It needn't be the lowest there, nor its charge the stable one. The cell has one defect for about 100 O, and a uniform background cancels any charge. Its O are matched to the perfect film's by the least movement, which also names any vacant site, and a distance from the defect is from the nearest of that site and its H. r²SCAN and LAK are meta-GGAs, and HSE06 is a screened hybrid. A shift is a core electron's binding energy, as XPS sees it, less its element's mean in the perfect cell. An initial-state shift has no hole, and is that of the depth of r²SCAN's 1s level, for the metals too. A shift with the hole comes from the cost in total energy of taking an electron from one atom's O 1s, In 3d, Ga 2p or Zn 2p shell and out of the cell, while the valence electrons relax, without spin, and the atoms and the other core electrons are held. That cost less the 1s level's depth is set against its mean over eight O, or two atoms of that metal, drawn at random from the perfect cell, and the difference is added to the initial-state shift. A defect's cell is aligned with the perfect one on the levels of the half of the atoms that lie furthest from the defect. The atoms described are any hydroxyl's O, the nearest metal to any H on metal and, where electrons are trapped, the nearby metal or pair of metals whose spheres gain most s electrons in r²SCAN. Beside an H, those must also match the metals that hold the electrons in our DFT code. If that leaves no O or no metal, the most changed one is added, which is that within 4 Å whose 1s level the defect moves most, up or down. In, Ga and Zn count as bonded to O within 2.65, 2.35 and 2.5 Å, and to H within 2.45, 2.2 and 2.25, and H to O within 1.3.", "film's_making": "The film is modelled by 8 cubic, periodic and stoichiometric cells of 174 atoms, with no surface and no hydrogen of their own. A learned potential cooled each from a melt, at 10 K/ps from 1,900 to 700 K, at no pressure. r²SCAN relaxed the cells to zero pressure, though a cube keeps a shear stress of about 1 GPa, and aged them: it put a vacancy (neutral, and +2) or a proton at each O, or a hydride beside each metal atom, relaxed, undid that and relaxed again, and kept any form that was over 0.04 eV lower with no O–O or metal–metal bond. A wider search can still find lower ones. A sputtered or ALD film isn't made so, and its structure may differ.", "known_errors": "An initial-state shift can have the wrong sign beside a defect: in our first 450 or so defects, r²SCAN's hole added 0.4 to 1.0 eV at a hydroxyl, and took 0.3 to 1.0 eV from a metal with trapped electrons, 0.2 ± 0.1 from a hydride's metal and 0.1 ± 0.2 from an O beside a vacancy. Beside a charged defect that was alone, with no free carriers, the shifts would be roughly 0.2 eV higher for each positive charge and lower for each negative one, which can be 100% of them, and that isn't added. The few drawn atoms leave the zero of the shifts with a hole unsure by about 0.04 eV, or 8% of a shift of 0.5 eV. In five defects' cells, a cutoff of 600 eV or four k-points moved r²SCAN's shifts by at most 0.01 eV, or 2% of their mean size. Between gases, such shifts were within about 5% of those of PySCF with all electrons, though each metal had only two or three gases. No larger cell was tried, and no second code has repeated a film.", "lab_check": "Against hydroxyls' measured O 1s shifts in eight crystalline hydroxides and oxyhydroxides, r²SCAN's were 14% (0.16 eV) off on average, mostly too small, which passes our bar of 25%. LAK's and HSE06's were 12% off. In amorphous InGaZnO₄, ZnGa₂O₄ and ZnAl₂O₄, seven separations of O 1s from a metal's line, less the same in that metal's own oxide, were 92% (0.23 eV) off in r²SCAN, which misses that bar, though the sources themselves scatter by 0.1 to 0.3 eV. The shifts of metal–metal bonds in GaSe and InSe had the right sign and were 33% too small, but are too few for a test. No shift at a vacancy or a hydride was checked.", "series": "XPS shifts: oxygen vacancies in amorphous In–Ga–Zn oxide (In:Ga:Zn = 2:3:1)", "cell": {"name": "cell 3, site 127", "atoms_with_no_defect": "In24 Ga36 Zn12 O102", "side_Å": 12.95, "film's_density_g/cm³": 5.81}, "charge": "+2", "metals_about_the_vacant_site_in_the_perfect_film": "InGa2Zn", "atoms_within_4_Å_of_the_defect_or_described_below,_by_their_numbers_in_this_cell,_xyz_in_Å": "the vacant site: 0.00 0.00 0.00; O 158: -1.86 -0.59 0.35; Zn 67: -0.72 -1.02 1.86; Ga 44: -1.71 -0.36 -1.45; Ga 37: -0.16 2.01 1.18; O 87: -0.15 -0.68 -2.39; In 4: 1.54 -1.39 -1.47; O 126: -0.32 0.79 2.51; O 92: -1.60 2.16 0.01; O 86: 0.27 -2.81 -0.52; O 75: 1.49 2.54 0.42; O 153: 2.51 0.51 -1.58; O 74: 0.84 -2.07 2.24; O 166: 0.37 2.23 -2.35; Ga 29: 1.94 2.28 -1.43; O 171: -2.17 1.15 -2.43; O 103: 2.77 -2.09 0.10; Ga 50: -1.28 2.79 -1.81; Ga 24: 1.38 -3.28 0.91; O 143: -2.86 -1.75 -1.80; O 119: -2.13 -2.19 2.56", "about_this_form": ["A wider search in r²SCAN has since found a lower form at this site and charge.", "The film doesn't go back once this defect is undone, so its changes include a lasting rearrangement."], "atoms": [{"line": "O 1s of atom 92", "is": "the most changed O within 4 Å", "neighbours_(and_how_many_O_each_metal_has)": "Ga at 1.87 Å (4 O), Ga at 1.93 Å (4 O), Ga at 1.94 Å (5 O)", "from_the_defect_Å": 2.69, "in_the_perfect_film": "Ga at 1.87 Å (5 O), Ga at 1.92 Å (5 O), Ga at 2.06 Å (5 O), Ga at 2.14 Å (5 O)", "moved_from_there_Å": 0.29, "initial-state_shift_in_r²SCAN_eV": 0.76, "of_which_the_change_from_the_perfect_film_eV": 0.6, "shift_with_the_hole_eV": {"r²SCAN": 0.88, "LAK": 0.9, "HSE06": 0.92}}, {"line": "Ga 2p of atom 37", "is": "the most changed metal within 4 Å", "neighbours": "O at 1.81, 1.84, 1.87 and 1.89 Å; nearest metal Ga at 2.92 Å", "from_the_defect_Å": 2.33, "in_the_perfect_film": "O at 1.85, 1.91, 1.92, 1.96 and 2.02 Å; nearest metal Zn at 2.90 Å", "moved_from_there_Å": 0.35, "initial-state_shift_in_r²SCAN_eV": 0.74, "of_which_the_change_from_the_perfect_film_eV": 0.5, "shift_with_the_hole_eV": {"r²SCAN": 0.81, "LAK": 0.82, "HSE06": 0.88}}], "other_atoms_within_4_Å": {"columns": "the atom (and its neighbours), its distance from the defect in Å, its initial-state shift in r²SCAN, and the change in that from the perfect film, in eV", "rows": ["O 158 (InGaZn, was InGa2) 1.98 -0.16 0.38", "Zn 67 (4 O) 2.24 -0.16 -0.17", "Ga 44 (4 O) 2.28 -0.18 -0.09", "O 87 (In2Ga) 2.49 0.09 0.13", "In 4 (5 O, was 6 O) 2.54 0.16 0.40", "O 126 (Ga2Zn) 2.65 0.62 0.52", "O 86 (In2Ga) 2.87 -0.12 0.33", "O 75 (Ga3) 2.97 1.24 0.42", "O 153 (InGa2) 3.01 0.43 0.21", "O 74 (Ga2Zn) 3.16 0.03 0.11", "O 166 (InGa2) 3.26 -0.06 0.01", "Ga 29 (4 O) 3.32 0.26 0.12", "O 171 (InGa3) 3.46 0.17 -0.13", "O 103 (InGaZn2) 3.47 0.18 0.32", "Ga 50 (5 O) 3.56 0.22 0.02", "Ga 24 (5 O) 3.67 -0.07 0.25", "O 143 (InGa2, was In2Ga) 3.81 -0.17 0.33", "O 119 (In2Zn2) 3.99 -0.28 -0.22"]}, "initial-state_shifts_in_r²SCAN_of_the_cell's_101_O": {"mean_change_from_the_perfect_film_of_the_13_within_4_Å_eV": 0.23, "greatest_eV": {"here": 1.24, "at_the_same_sites_in_the_perfect_film": 0.82}, "number_over_+0.8_eV": {"here": 4, "at_the_same_sites_in_the_perfect_film": 3}}, "rough_addition_to_the_shifts_beside_the_defect_if_it_were_alone,_with_no_background_or_free_carriers,_as_a_point_charge_in_the_film's_calculated_static_permittivity_eV": 0.4, "mean_seconds_for_one_hole_on_16_vCPUs,_with_the_last_two_starting_from_r²SCAN's_orbitals": {"the start in PBEsol": 261, "r²SCAN": 358, "LAK": 478, "HSE06": 2468}, "run_times": ["r²SCAN ground state, with core levels and field gradients, in VASP, 2 runs (173 to 174 atoms): 784 to 834 s each on 16 vCPUs (AMD EPYC).", "single points with a core hole in r²SCAN, then LAK, then HSE06, in VASP, 2 runs (173 atoms): 2,797 to 4,337 s each on 16 vCPUs (AMD EPYC, Intel Xeon).", "LAK ground state, with core levels and field gradients, in VASP (173 atoms): 839 s on 16 vCPUs (AMD EPYC).", "HSE06 ground state, with core levels and field gradients, in VASP (173 atoms): 3,665 s on 16 vCPUs (AMD EPYC)."]}